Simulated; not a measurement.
{"formula": "Rb3Ac2BiSe6", "space_group": "C2/m", "property": "Bader charges", "method": {"name": "r²SCAN+rVV10, with Bader's analysis of the density", "program": "our DFT code", "known_error": "In our tests on over 100 crystals, our DFT code's and VASP's mean charges of an element differed by 0.01 e in the median, and by about 0.3 e at most, in perchlorates, where our DFT code's match a calculation with all the electrons."}, "notes": ["A Bader charge is not an oxidation state: in a salt it's usually smaller, and in an alloy it also counts how the atoms share the space.", "Our own script averages the atoms' charges, and gives any maximum of the density on a bond between two like atoms of a non-metal or metalloid to those atoms.", "The values leave out spin–orbit coupling.", "The remaining notes are on the crystal's structure and ground state.", "Without spin–orbit coupling, the gap in r²SCAN+rVV10 of a compound of Pb, Bi or Po can be far wider than the real one, as it is in PbTe and Bi₂Te₃.", "With spin–orbit coupling a gap in r²SCAN+rVV10 is usually too narrow, so it needn't be nearer the real one than the gap without."], "values": {"mean_charges_e": {"Rb": 0.79, "Bi": 1.2, "Ac": 2.0, "Se": -1.26}, "mean_basin_volumes_Å3": {"Rb": 29.3, "Bi": 24.8, "Ac": 26.1, "Se": 41.4}}, "structure": {"cell": {"a": 7.762, "b": 13.444, "c": 8.341, "beta": 108.1}, "sites": [["Rb", "2a", 0, 0, 0], ["Rb", "4g", 0, 0.3328, 0], ["Bi", "2d", 0, 0.5, 0.5], ["Ac", "4h", 0, 0.1666, 0.5], ["Se", "4i", 0.2482, 0, 0.7093], ["Se", "8j", 0.2307, 0.3391, 0.7093]], "relaxed_in": "r²SCAN+rVV10", "starting_structure": "a calculated one from the Alexandria database"}, "ground_state": {"method": "r²SCAN+rVV10", "program": "our DFT code", "energy_above_hull_meV_per_atom": 7, "magnetic_order": "none"}, "run_times": {"this_property": ["Our DFT code, r²SCAN+rVV10 single point with Bader charges (12 atoms, 100 k-points): 29 s on 16 vCPUs (Intel Xeon)."]}}